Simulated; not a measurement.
{"formula": "Bi12MnO20", "space_group": "C2", "property": "surface energy and band edges", "of": {"face": "(2 0 -1)", "termination": "half a plane of Bi, with 3 O at 0.84 Å beneath it as cut"}, "method": {"name": "r²SCAN+U (U = 1.7 eV on Mn) on a slab", "program": "dft"}, "notes": ["The cut leaves half of one plane on each side, and a face that ends in a whole plane can have very different values.", "The cut breaks 10.9 Bi–O (2.22 to 2.72 Å) bonds per nm², for the two new faces together.", "In the slab, the orbitals that have a U started from the crystal's own filling. The free atoms were slightly shaken. The outer ions' other fillings weren't searched, and one may lie lower.", "The slab is bare and stoichiometric. A learned potential (PET-OMat) chose its cut and starting positions, from which r²SCAN+U relaxed it.", "The values leave out spin–orbit coupling.", "The remaining notes are on the crystal's structure and ground state.", "In our tests on oxides, the gap in r²SCAN with a U missed measured ones by 0.5 eV on average, and was about as often too wide as too narrow.", "r²SCAN+U can choose the wrong magnetic order, or give one to a crystal that really has none.", "With a U, an order of the d orbitals can distort a crystal far more than it really does."], "caution": "Some of these results are doubtful; see the notes after them.", "values": {"surface_energy_J_per_m2": null, "ionisation_energy_eV": null, "electron_affinity_eV": null}, "structure": {"cell": {"a": 14.441, "b": 10.194, "c": 10.191, "beta": 134.83}, "sites": [["Bi", "4c", 0.0167, 0, 0.3354], ["Bi", "4c", 0.019, 0.648, 0.7005], ["Bi", "4c", 0.1744, 0.3089, 0.8511], ["Bi", "4c", 0.1761, 0.1439, 0.1942], ["Bi", "4c", 0.1786, 0.5048, 0.1616], ["Bi", "4c", 0.1881, 0.343, 0.5124], ["Mn", "2a", 0, 0.8256, 0], ["O", "4c", 0.0092, 0.4593, 0.258], ["O", "4c", 0.014, 0.1892, 0.7645], ["O", "4c", 0.0999, 0.9261, 0.0028], ["O", "4c", 0.1093, 0.7437, 0.2239], ["O", "4c", 0.1312, 0.071, 0.6204], ["O", "4c", 0.1351, 0.5761, 0.6473], ["O", "4c", 0.1955, 0.6336, 0.002], ["O", "4c", 0.197, 0.0244, 0.3955], ["O", "4c", 0.2463, 0.3166, 0.3765], ["O", "4c", 0.2457, 0.3399, 0.1115]], "relaxed_in": "r²SCAN+U (U = 1.7 eV on Mn)", "starting_structure": "a measured one from the Crystallography Open Database", "slab": {"atoms": 66, "thickness_A": 14.4, "surface_cell": {"a": 8.84, "b": 8.84, "gamma": 109.6}}}, "ground_state": {"method": "r²SCAN+U", "program": "dft", "energy_above_hull_meV_per_atom": 23, "magnetic_order": "ferromagnetic", "kind_of_order_is_decided_in_this_method": false}, "notes_on_the_results": {"notes": ["More than 3.5 Å below the face, neighbouring atoms move 0.5 Å against each other as the slab relaxes, so it may no longer be a piece of this crystal. So its figures are unreliable, and none is given as a value.", "The remaining notes are on the crystal's structure and ground state.", "An atom of Mn has a shortest bond of 1.75 Å, against 1.91 in the starting structure. So it may have ended in a lower spin state than the real crystal's, and then the structure, moments and gap aren't the real one's.", "The crystal's relaxation began in space group I23 with 33 atoms in the primitive cell, and didn't keep that symmetry.", "The magnetic order is undecided, since the lowest states are too close to rank with confidence. The spins lie 8.8 Å or more apart and hardly couple, so they would be paramagnetic at all but the lowest temperatures.", "The gap depends on the order: in r²SCAN+U and on the same k-points, another state, with opposed spins and no net moment, has a gap that is 0.06 eV wider."], "on_the_method": {"known_error": "None applies, since it gives no value."}}, "run_times": {"this_property": ["The learned potential PET-OMat, first guess at the structure, which DFT may not use (33 atoms): 15 s on 4 vCPUs (AMD EPYC).", "The learned potential PET-OMat, screening and relaxations of candidate slabs, 5 runs: from 97 s (at most 96 atoms, 1 face) to 16 min (at most 200 atoms, 12 faces) on 16 vCPUs (AMD EPYC), summing to 26 min.", "r²SCAN+U relaxation in a fixed cell, 6 runs (spin-polarised): from 2.4 min to 2.9 min (both of those: 33 atoms, 36 k-points, 8 steps) on 16 vCPUs, summing to 16 min.", "r²SCAN+U single point, 8 runs (spin-polarised): from 68 s (66 atoms, 9 k-points, cell with vacuum) to 14 min (33 atoms, 441 k-points) on 16 vCPUs, summing to 31 min.", "r²SCAN+U single point (99 atoms, 49 k-points, spin-polarised, cell with vacuum): 7.8 min on 32 vCPUs (AMD EPYC).", "r²SCAN+U single point with band energies (33 atoms, 18 k-points, bands at 1 k-point, spin-polarised): 39 s on 16 vCPUs (Intel Xeon).", "HSE06 single point with band energies (33 atoms, 18 k-points, bands at 3 k-points, spin-polarised): 2.8 min on 32 vCPUs (AMD EPYC).", "Together these used 25 vCPU-hours.", "These runs were for 3 cuts of its faces together."]}}